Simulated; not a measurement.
{"formula": "Ba2FeRuO6", "space_group": "Fm-3m", "property": "Mössbauer parameters", "of": {"nucleus": "99Ru"}, "method": {"name": "r²SCAN", "program": "dft", "known_error": "In our tests its isomer shifts missed 11 measured ones by 0.06 mm/s on average, of a range of 1.9."}, "notes": ["Those differ slightly, which adds to the error of any difference between the runs, and can by itself fail a check.", "The parameters are for atoms at rest. Velocities are for the γ ray of 89.4 keV. They are calculated without the U, on the structure and in the magnetic order that r²SCAN+U gave. The coupling is eQVzz, for the excited level's tabulated quadrupole moment Q of +231 mb (Stone, IAEA, INDC(NDS)-0833, 2021).", "The hyperfine field rests on the calculated magnetic order, leaves out its orbital and dipolar parts, which can be as large, and isn't given as a value. In our tests on two oxides, with parallel spins, it was 0.9 and 2.9 times the measured one.", "The isomer shift is against Ru metal, from the density at the nucleus by a straight line that is fitted to the measured shifts of 11 sites. Four of those are complex ions, which we calculated in salts of our own choice. We haven't compared this nucleus's calculated couplings with measured ones.", "The gradients are those of the magnetic state, whose order, uneven filling of the orbitals or slight distortion can give a site a gradient or an asymmetry that the structure's symmetry forbids.", "The gradient at Ru depends on how its open d shell is filled, which spin–orbit coupling, left out here, can change. In our tests on four salts of Fe with nearly degenerate d orbitals, the splittings were mostly 1.6 to 3 times too large.", "The remaining notes are on the crystal's structure and ground state.", "r²SCAN+U can choose the wrong magnetic order, or give one to a crystal that really has none."], "caution": "The crystal's structure or ground state is in some doubt; see the notes after the results.", "values": {"sites": {"Ru": {"isomer_shift_mm_per_s": -0.02, "quadrupole_coupling_mm_per_s": -0.02, "Vzz_1e21_V_per_m2": -0.21, "asymmetry": 0, "Vzz_axis": "along ⟨111⟩", "contact_hyperfine_field_T": null}}}, "structure": {"cell": {"a": 8.026}, "sites": [["Ba", "8c", 0.25, 0.25, 0.25], ["Fe", "4a", 0, 0, 0], ["Ru", "4b", 0.5, 0.5, 0.5], ["O", "24e", 0.2544, 0, 0]], "relaxed_in": "r²SCAN+U (U = 2.5 eV on Fe)", "starting_structure": "a calculated one from the Alexandria database"}, "ground_state": {"method": "r²SCAN+U", "program": "dft", "energy_above_hull_meV_per_atom": 0, "magnetic_order": "antiferromagnetic"}, "notes_on_the_results": {"notes": ["At Ru the calculation gives a contact hyperfine field of size 47.1 T.", "By Löwdin's projections, Ru's d orbitals hold 6.00 electrons, and dxy + dx²−y² − (dxz + dyz)/2 − dz² is 0.00, with z along the axis of Vzz. These counts move charge from anions to cations, so they compare only between sites with like neighbours, and to about 0.03 electron. A positive imbalance makes Vzz more positive, but uneven p orbitals, which aren't counted, often outweigh it.", "The structure's symmetry would allow no gradient at Ru, but the magnetic order, or a distortion too slight to be shown, breaks that symmetry.", "The remaining notes are on the crystal's structure and ground state.", "In its magnetic order, a distortion shifts atoms by up to 0.05 Å, which is averaged out in the structure that is given.", "The crystal has moments on Ru, which has no U, and in our tests on such compounds the gap in r²SCAN+U was typically a third of HSE06's.", "The ground state leaves out spin–orbit coupling, which is strong on Ru, and can change or remove the moments, and with them the order and any gap."]}, "run_times": {"this_property": ["r²SCAN single point (20 atoms, 32 k-points, spin-polarised): 14 s on 4 vCPUs (AMD EPYC).", "r²SCAN single point (20 atoms, 196 k-points, spin-polarised): 15 s on 16 vCPUs (AMD EPYC).", "r²SCAN single point with electric field gradients (20 atoms, 196 k-points, spin-polarised): 30 s on 16 vCPUs (AMD EPYC).", "r²SCAN single point (20 atoms, 196 k-points, spin-polarised): 34 s on 16 vCPUs (AMD EPYC).", "Together these used 22 vCPU-minutes."]}}